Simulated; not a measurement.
{"material": "amorphous Hf₂Y₂O₇ on Ga₂AsSb", "family": "amorphous insulators on silicon, germanium and other cubic channels", "design": {"channel": "Ga2AsSb", "host": "Y", "guest": "Hf", "share": 0.5, "nitrogen": 0}, "what": "one periodic stack of amorphous Hf₂Y₂O₇ and Ga₂AsSb(001), with two interfaces", "formula": "Ga48Hf24Y24As20O96Sb20", "method": "A stack is periodic, with two abrupt interfaces on Ga₂AsSb(001), and has no native oxide, interlayer, hydrogen or fixed charge. Both of the channel's faces end in Ga. The insulator has just enough extra anions to take the electrons of the faces' cut bonds. The channel is an unstrained, ordered cell of eight atoms, and not a random alloy. The insulator was melted and quenched between the faces by the learned potential PET-MAD, with every mass set to 25 u, under restraints that keep the channel whole, its back bonds free of anions, the anions apart and the film unpolarised. Then r²SCAN relaxed it for up to about eight steps at one k-point, with the channel's inner planes held, and lined up the two sides by the potentials at their atoms. The insulator's edges are medians over 6 cells of the glass alone, which PET-MAD quenched and r²SCAN relaxed. They are from PBE0 with 1/ε∞ of exact exchange, in one snapshot of PET-MAD's zero-point and 300 K vibrations. The channel's edges are HSE06's at r²SCAN's lattice, with the valence edge raised as spin–orbit coupling raises r²SCAN's. The code is our DFT code, but for the channel's lattice and spin–orbit shift and the glass's ε∞, which are VASP's.", "check_against_measurements": {"summary": "This method failed its check, against internal photoemission from one group on 12 channels and photoemission from seven groups on silicon. Between channels, a change in the insulator's conduction edge over the channel's valence edge was 0.68 eV off (root mean square), where 0.5 was allowed and predicting no change gives 0.70. A change of insulator was 0.69 eV off for electrons, against 0.64, and 0.87 for holes, against 0.92. Without silica, both were about twice as far off as predicting no change. Against internal photoemission, the conduction edges of insulators other than silica lay 0.5 eV too low on silicon, on average, and 0.5 eV too high on germanium. Barriers for holes were 0.7 eV too high on average, and Al₂O₃'s and HfO₂'s on silicon 0.9 to 2.3 eV too high. Nine of the alloy channels weren't compared, SiGe among them. The channel's gap, which the barrier for electrons subtracts, is unchecked, as are the density, the permittivity and the bonds.", "properties": {}}, "caveats": ["The potential feels no long-range field, and it sets where the ions near the interface end up, and so the interface's dipole. Melting eight pairs again in r²SCAN moved their mean barriers by up to 0.7 eV, and the standard errors leave that out.", "A stack has a gap if r²SCAN gives it over 0.3 eV at its one k-point. The others are averaged in, and the mean is unsound if they are the majority.", "By our own rule, a cell is partly crystallised if its cations' strongest Bragg peak is over half a perfect crystal's. Glassy ones have 0.15 to 0.4 of it, and some lie between.", "The hybrid's gaps of these glasses can miss those of real films by about 2 eV either way. Silica's is 9.9 eV against a measured 8.9 (Afanas'ev and Stesmans, 2000)."], "this_stack": {"electron_barrier_ev": 2.328, "hole_barrier_ev": 3.451, "r2scan_gap_at_one_k_point_ev": 1.289}, "mean_of_all_stacks": {"electron_barrier_ev": 2.508, "hole_barrier_ev": 3.271, "percent_with_a_gap": 100.0}, "partly_crystallised": false, "strongest_bragg_peak_of_the_cations": 0.279, "mean_atom_of_the_channel_faces": {"bonds_to_insulator_anions": 2.0, "bonds_to_insulator_cations": 0.0, "bonds_along_the_face": 0.0, "share_with_under_four_bonds": 0.0}, "largest_force_left_ev_angstrom": 0.052, "quench_ps": 13.8, "structure_from_learned_potential": {"lattice_angstrom": [[11.814, 0.0, 0.0], [0.0, 11.814, 0.0], [0.0, 0.0, 31.604]], "sites_fractional": [["Ga", 0.9755, 0.9464, 0.4676], ["Ga", 0.2907, 0.2837, 0.473], ["Ga", 0.9869, 0.4782, 0.4674], ["Ga", 0.265, 0.7743, 0.4712], ["Ga", 0.5022, 0.9501, 0.4754], ["Ga", 0.7693, 0.2924, 0.4594], ["Ga", 0.5021, 0.4764, 0.4622], ["Ga", 0.7551, 0.7711, 0.4635], ["As", 0.1295, 0.3691, 0.4254], ["Sb", 0.3814, 0.1127, 0.4297], ["As", 0.127, 0.871, 0.421], ["Sb", 0.3717, 0.6246, 0.423], ["As", 0.6275, 0.3765, 0.413], ["Sb", 0.8738, 0.1169, 0.425], ["As", 0.6257, 0.8763, 0.4174], ["Sb", 0.874, 0.6232, 0.4202], ["Ga", 0.0115, 0.2467, 0.3769], ["Ga", 0.2437, 0.0052, 0.3763], ["Ga", 0.0106, 0.7472, 0.374], ["Ga", 0.237, 0.4985, 0.376], ["Ga", 0.5039, 0.239, 0.3754], ["Ga", 0.7399, 0.0052, 0.3732], ["Ga", 0.5067, 0.7467, 0.3742], ["Ga", 0.7423, 0.5052, 0.3713], ["As", 0.125, 0.125, 0.3271], ["Sb", 0.375, 0.375, 0.3271], ["As", 0.125, 0.625, 0.3271], ["Sb", 0.375, 0.875, 0.3271], ["As", 0.625, 0.125, 0.3271], ["Sb", 0.875, 0.375, 0.3271], ["As", 0.625, 0.625, 0.3271], ["Sb", 0.875, 0.875, 0.3271], ["Ga", 0.0087, 0.0, 0.2803], ["Ga", 0.2413, 0.25, 0.2803], ["Ga", 0.0087, 0.5, 0.2803], ["Ga", 0.2413, 0.75, 0.2803], ["Ga", 0.5087, 0.0, 0.2803], ["Ga", 0.7413, 0.25, 0.2803], ["Ga", 0.5087, 0.5, 0.2803], ["Ga", 0.7413, 0.75, 0.2803], ["As", 0.125, 0.375, 0.2336], ["Sb", 0.375, 0.125, 0.2336], ["As", 0.125, 0.875, 0.2336], ["Sb", 0.375, 0.625, 0.2336], ["As", 0.625, 0.375, 0.2336], ["Sb", 0.875, 0.125, 0.2336], ["As", 0.625, 0.875, 0.2336], ["Sb", 0.875, 0.625, 0.2336], ["Ga", 0.0087, 0.25, 0.1869], ["Ga", 0.2413, 0.0, 0.1869], ["Ga", 0.0087, 0.75, 0.1869], ["Ga", 0.2413, 0.5, 0.1869], ["Ga", 0.5087, 0.25, 0.1869], ["Ga", 0.7413, 0.0, 0.1869], ["Ga", 0.5087, 0.75, 0.1869], ["Ga", 0.7413, 0.5, 0.1869], ["As", 0.125, 0.125, 0.1402], ["Sb", 0.375, 0.375, 0.1402], ["As", 0.125, 0.625, 0.1402], ["Sb", 0.375, 0.875, 0.1402], ["As", 0.625, 0.125, 0.1402], ["Sb", 0.875, 0.375, 0.1402], ["As", 0.625, 0.625, 0.1402], ["Sb", 0.875, 0.875, 0.1402], ["Ga", 0.0005, 0.0092, 0.0928], ["Ga", 0.244, 0.2482, 0.0949], ["Ga", 0.0071, 0.5024, 0.0909], ["Ga", 0.2368, 0.7558, 0.0939], ["Ga", 0.5166, 0.9941, 0.0913], ["Ga", 0.7389, 0.2525, 0.0918], ["Ga", 0.5037, 0.511, 0.0938], ["Ga", 0.75, 0.7398, 0.0924], ["As", 0.1387, 0.3807, 0.0482], ["Sb", 0.3832, 0.1327, 0.0472], ["As", 0.1239, 0.8856, 0.0478], ["Sb", 0.3718, 0.6401, 0.0458], ["As", 0.6274, 0.3955, 0.0492], ["Sb", 0.871, 0.1299, 0.0416], ["As", 0.6396, 0.8624, 0.0453], ["Sb", 0.8776, 0.6235, 0.0379], ["Ga", 0.0262, 0.259, 0.0033], ["Ga", 0.2221, 0.0333, 0.0058], ["Ga", 0.0118, 0.7725, 0.9975], ["Ga", 0.2712, 0.4875, 0.9996], ["Ga", 0.4836, 0.3014, 0.0079], ["Ga", 0.7836, 0.9552, 0.9972], ["Ga", 0.5211, 0.74, 0.9963], ["Ga", 0.7087, 0.5263, 0.9913], ["O", 0.9191, 0.761, 0.7946], ["O", 0.4842, 0.8339, 0.9499], ["O", 0.5767, 0.8402, 0.7869], ["Y", 0.5944, 0.0425, 0.8295], ["Y", 0.1818, 0.5098, 0.6335], ["O", 0.7551, 0.2357, 0.7528], ["O", 0.6036, 0.3997, 0.5916], ["O", 0.4293, 0.1345, 0.7064], ["O", 0.1597, 0.313, 0.6271], ["Y", 0.0239, 0.5191, 0.7213], ["O", 0.1816, 0.7638, 0.5218], ["O", 0.3533, 0.4335, 0.6364], ["O", 0.8409, 0.2325, 0.6561], ["O", 0.2807, 0.8226, 0.8913], ["O", 0.0391, 0.8538, 0.5856], ["O", 0.9215, 0.5164, 0.7874], ["O", 0.9802, 0.2687, 0.8074], ["Hf", 0.393, 0.9382, 0.9126], ["Hf", 0.8645, 0.3204, 0.9213], ["O", 0.4735, 0.6264, 0.6551], ["Y", 0.9378, 0.7932, 0.907], ["Y", 0.2409, 0.7431, 0.7365], ["O", 0.703, 0.6482, 0.7496], ["O", 0.177, 0.3918, 0.7256], ["O", 0.2602, 0.3133, 0.8186], ["O", 0.0466, 0.2088, 0.5681], ["Hf", 0.0219, 0.0277, 0.5724], ["O", 0.989, 0.3518, 0.9592], ["Y", 0.8763, 0.5546, 0.6246], ["Hf", 0.1422, 0.1084, 0.9175], ["Y", 0.1043, 0.3415, 0.8563], ["Y", 0.6596, 0.8326, 0.9073], ["O", 0.6572, 0.3878, 0.7938], ["Y", 0.7198, 0.4417, 0.5364], ["O", 0.8645, 0.6684, 0.5676], ["Y", 0.4297, 0.7458, 0.8256], ["Y", 0.513, 0.9311, 0.7255], ["O", 0.6569, 0.7598, 0.5101], ["O", 0.6773, 0.9835, 0.9532], ["O", 0.5781, 0.6049, 0.9697], ["O", 0.6783, 0.1861, 0.8704], ["O", 0.3526, 0.169, 0.6259], ["O", 0.5911, 0.9979, 0.5193], ["Y", 0.526, 0.12, 0.6461], ["Y", 0.2798, 0.0104, 0.676], ["Hf", 0.8235, 0.0568, 0.64], ["O", 0.2612, 0.554, 0.946], ["Y", 0.7063, 0.1142, 0.5416], ["O", 0.4068, 0.828, 0.4951], ["O", 0.3978, 0.6353, 0.7629], ["O", 0.1397, 0.6017, 0.7734], ["O", 0.197, 0.0333, 0.5834], ["Hf", 0.7561, 0.572, 0.8885], ["O", 0.6822, 0.7007, 0.8491], ["O", 0.7907, 0.1933, 0.9452], ["Hf", 0.05, 0.7853, 0.6526], ["Y", 0.3125, 0.2894, 0.6846], ["O", 0.0782, 0.6444, 0.6025], ["O", 0.3616, 0.6181, 0.8726], ["O", 0.583, 0.7747, 0.6958], ["Y", 0.2904, 0.4635, 0.7735], ["O", 0.4515, 0.342, 0.8823], ["O", 0.3995, 0.3839, 0.4831], ["O", 0.7045, 0.0277, 0.6863], ["O", 0.9207, 0.6727, 0.6759], ["O", 0.3372, 0.895, 0.7242], ["O", 0.8782, 0.8397, 0.4959], ["O", 0.9095, 0.6197, 0.8703], ["O", 0.9392, 0.0643, 0.7378], ["Hf", 0.0164, 0.6281, 0.8205], ["Hf", 0.5029, 0.6922, 0.5334], ["O", 0.6826, 0.1484, 0.6077], ["O", 0.1138, 0.1376, 0.9803], ["O", 0.7767, 0.0328, 0.8086], ["O", 0.9025, 0.8724, 0.9733], ["O", 0.7283, 0.4943, 0.6611], ["Hf", 0.1747, 0.904, 0.8457], ["O", 0.0348, 0.018, 0.5121], ["O", 0.9346, 0.3579, 0.7312], ["Hf", 0.2038, 0.6551, 0.9003], ["O", 0.2669, 0.0474, 0.8655], ["O", 0.847, 0.3815, 0.592], ["O", 0.9083, 0.8981, 0.6577], ["O", 0.1261, 0.5302, 0.8621], ["O", 0.27, 0.822, 0.8037], ["O", 0.1557, 0.6354, 0.6835], ["O", 0.1879, 0.1529, 0.7025], ["Hf", 0.8443, 0.3616, 0.7858], ["O", 0.4786, 0.0901, 0.8968], ["O", 0.3916, 0.4015, 0.9798], ["Y", 0.2547, 0.8584, 0.5768], ["Hf", 0.7082, 0.3392, 0.6397], ["Y", 0.4457, 0.5014, 0.9207], ["Hf", 0.3613, 0.2162, 0.8593], ["Y", 0.0535, 0.2218, 0.7404], ["O", 0.8037, 0.3877, 0.8617], ["O", 0.6911, 0.8388, 0.6232], ["O", 0.0074, 0.4466, 0.6509], ["O", 0.7972, 0.8812, 0.7453], ["O", 0.5882, 0.281, 0.6769], ["O", 0.8398, 0.0064, 0.5754], ["O", 0.2227, 0.2495, 0.8985], ["O", 0.4268, 0.3977, 0.7346], ["Y", 0.7725, 0.7904, 0.6853], ["Hf", 0.7301, 0.7611, 0.7916], ["O", 0.582, 0.5429, 0.5066], ["O", 0.036, 0.5609, 0.5127], ["O", 0.5605, 0.2464, 0.9633], ["O", 0.0777, 0.8371, 0.7185], ["O", 0.509, 0.8873, 0.8657], ["Y", 0.9092, 0.0572, 0.8555], ["Hf", 0.7656, 0.072, 0.7464], ["O", 0.0555, 0.9746, 0.8932], ["O", 0.9956, 0.2044, 0.892], ["O", 0.082, 0.7239, 0.9466], ["O", 0.266, 0.2446, 0.5276], ["O", 0.6023, 0.4948, 0.88], ["Hf", 0.9694, 0.9018, 0.7585], ["Hf", 0.9818, 0.2843, 0.6207], ["Y", 0.5419, 0.5933, 0.7198], ["O", 0.0889, 0.7558, 0.8594], ["O", 0.9876, 0.1046, 0.6326], ["Hf", 0.0292, 0.6979, 0.5456], ["O", 0.2074, 0.8523, 0.6443], ["O", 0.4678, 0.9418, 0.6521], ["O", 0.2682, 0.0105, 0.9497], ["O", 0.3928, 0.5794, 0.5597], ["Hf", 0.6145, 0.3422, 0.851], ["O", 0.5946, 0.6578, 0.5858], ["Hf", 0.6347, 0.1367, 0.9306], ["Y", 0.5538, 0.257, 0.747], ["Y", 0.7657, 0.8205, 0.5603], ["O", 0.5941, 0.069, 0.7619], ["Hf", 0.2248, 0.2027, 0.5829], ["O", 0.7713, 0.7019, 0.9284], ["Hf", 0.5304, 0.7849, 0.6321], ["O", 0.045, 0.9709, 0.8091], ["O", 0.8112, 0.9163, 0.8815], ["O", 0.4975, 0.2129, 0.8176], ["Hf", 0.4782, 0.5138, 0.6063], ["O", 0.856, 0.4052, 0.4861], ["O", 0.7722, 0.4618, 0.9421], ["O", 0.6914, 0.2738, 0.5111], ["O", 0.4305, 0.8053, 0.5798]]}, "structure_after_r2scan": {"lattice_angstrom": [[11.814, 0.0, 0.0], [0.0, 11.814, 0.0], [0.0, 0.0, 31.604]], "sites_fractional": [["Ga", 0.9759, 0.9413, 0.4684], ["Ga", 0.2905, 0.2794, 0.4735], ["Ga", 0.9841, 0.4759, 0.4679], ["Ga", 0.2613, 0.7724, 0.4712], ["Ga", 0.5049, 0.9432, 0.4752], ["Ga", 0.7671, 0.2903, 0.4594], ["Ga", 0.4983, 0.4731, 0.4624], ["Ga", 0.7575, 0.764, 0.4637], ["As", 0.1292, 0.3669, 0.4264], ["Sb", 0.3824, 0.1089, 0.4307], ["As", 0.1265, 0.8703, 0.4207], ["Sb", 0.3693, 0.6224, 0.4235], ["As", 0.6264, 0.3756, 0.4129], ["Sb", 0.8725, 0.1136, 0.4261], ["As", 0.6291, 0.8724, 0.4173], ["Sb", 0.8752, 0.6197, 0.4195], ["Ga", 0.0108, 0.2454, 0.3774], ["Ga", 0.244, 0.0052, 0.3762], ["Ga", 0.0103, 0.7466, 0.3736], ["Ga", 0.235, 0.4967, 0.3761], ["Ga", 0.5028, 0.237, 0.3755], ["Ga", 0.7397, 0.0049, 0.3732], ["Ga", 0.5057, 0.7448, 0.3745], ["Ga", 0.741, 0.5038, 0.3709], ["As", 0.125, 0.125, 0.3271], ["Sb", 0.375, 0.375, 0.3271], ["As", 0.125, 0.625, 0.3271], ["Sb", 0.375, 0.875, 0.3271], ["As", 0.625, 0.125, 0.3271], ["Sb", 0.875, 0.375, 0.3271], ["As", 0.625, 0.625, 0.3271], ["Sb", 0.875, 0.875, 0.3271], ["Ga", 0.0087, 0.0, 0.2803], ["Ga", 0.2413, 0.25, 0.2803], ["Ga", 0.0087, 0.5, 0.2803], ["Ga", 0.2413, 0.75, 0.2803], ["Ga", 0.5087, 0.0, 0.2803], ["Ga", 0.7413, 0.25, 0.2803], ["Ga", 0.5087, 0.5, 0.2803], ["Ga", 0.7413, 0.75, 0.2803], ["As", 0.125, 0.375, 0.2336], ["Sb", 0.375, 0.125, 0.2336], ["As", 0.125, 0.875, 0.2336], ["Sb", 0.375, 0.625, 0.2336], ["As", 0.625, 0.375, 0.2336], ["Sb", 0.875, 0.125, 0.2336], ["As", 0.625, 0.875, 0.2336], ["Sb", 0.875, 0.625, 0.2336], ["Ga", 0.0087, 0.25, 0.1869], ["Ga", 0.2413, 0.0, 0.1869], ["Ga", 0.0087, 0.75, 0.1869], ["Ga", 0.2413, 0.5, 0.1869], ["Ga", 0.5087, 0.25, 0.1869], ["Ga", 0.7413, 0.0, 0.1869], ["Ga", 0.5087, 0.75, 0.1869], ["Ga", 0.7413, 0.5, 0.1869], ["As", 0.125, 0.125, 0.1402], ["Sb", 0.375, 0.375, 0.1402], ["As", 0.125, 0.625, 0.1402], ["Sb", 0.375, 0.875, 0.1402], ["As", 0.625, 0.125, 0.1402], ["Sb", 0.875, 0.375, 0.1402], ["As", 0.625, 0.625, 0.1402], ["Sb", 0.875, 0.875, 0.1402], ["Ga", 0.9994, 0.0096, 0.0926], ["Ga", 0.2445, 0.2469, 0.0948], ["Ga", 0.0065, 0.5015, 0.0908], ["Ga", 0.2361, 0.7557, 0.094], ["Ga", 0.516, 0.9938, 0.0914], ["Ga", 0.7384, 0.2517, 0.0915], ["Ga", 0.5041, 0.51, 0.0939], ["Ga", 0.7495, 0.7393, 0.0922], ["As", 0.1359, 0.3773, 0.0478], ["Sb", 0.3816, 0.1298, 0.0463], ["As", 0.121, 0.8833, 0.0477], ["Sb", 0.3677, 0.6354, 0.046], ["As", 0.6263, 0.3943, 0.0484], ["Sb", 0.8674, 0.1266, 0.0404], ["As", 0.6357, 0.8596, 0.045], ["Sb", 0.8755, 0.6204, 0.0375], ["Ga", 0.022, 0.2554, 0.0029], ["Ga", 0.2187, 0.0297, 0.0061], ["Ga", 0.0085, 0.7698, 0.9973], ["Ga", 0.2679, 0.4826, 0.9994], ["Ga", 0.4822, 0.2986, 0.0075], ["Ga", 0.7801, 0.9507, 0.9967], ["Ga", 0.5149, 0.736, 0.997], ["Ga", 0.7056, 0.5249, 0.9903], ["O", 0.9134, 0.7598, 0.7955], ["O", 0.478, 0.8296, 0.9503], ["O", 0.5732, 0.8429, 0.7875], ["Y", 0.5897, 0.0347, 0.8294], ["Y", 0.1729, 0.5122, 0.6315], ["O", 0.7498, 0.2342, 0.7531], ["O", 0.5973, 0.4007, 0.5918], ["O", 0.4261, 0.1288, 0.7063], ["O", 0.1522, 0.314, 0.6273], ["Y", 0.0175, 0.5171, 0.7207], ["O", 0.173, 0.7676, 0.5209], ["O", 0.3454, 0.4356, 0.6362], ["O", 0.8334, 0.2338, 0.6558], ["O", 0.2766, 0.8153, 0.8906], ["O", 0.0351, 0.856, 0.5856], ["O", 0.9137, 0.5157, 0.7863], ["O", 0.9763, 0.2708, 0.8075], ["Hf", 0.387, 0.9326, 0.9128], ["Hf", 0.8598, 0.3146, 0.9209], ["O", 0.4663, 0.6272, 0.6547], ["Y", 0.9318, 0.7855, 0.907], ["Y", 0.2348, 0.7409, 0.7356], ["O", 0.6964, 0.6516, 0.7495], ["O", 0.1686, 0.3893, 0.7269], ["O", 0.2535, 0.3081, 0.8193], ["O", 0.0394, 0.2096, 0.5682], ["Hf", 0.0158, 0.0285, 0.5723], ["O", 0.9863, 0.3463, 0.9576], ["Y", 0.8697, 0.5575, 0.6239], ["Hf", 0.1367, 0.1015, 0.918], ["Y", 0.1001, 0.3362, 0.8578], ["Y", 0.6522, 0.8235, 0.9086], ["O", 0.6477, 0.3844, 0.794], ["Y", 0.715, 0.4396, 0.536], ["O", 0.8538, 0.6723, 0.568], ["Y", 0.4213, 0.7424, 0.8256], ["Y", 0.5069, 0.9332, 0.7249], ["O", 0.653, 0.7546, 0.5083], ["O", 0.6722, 0.9779, 0.9529], ["O", 0.5741, 0.6029, 0.9694], ["O", 0.6719, 0.1798, 0.8704], ["O", 0.3451, 0.1708, 0.6266], ["O", 0.5959, 0.9861, 0.5202], ["Y", 0.5183, 0.121, 0.6454], ["Y", 0.2742, 0.0097, 0.6761], ["Hf", 0.8168, 0.0575, 0.6396], ["O", 0.2568, 0.5491, 0.9454], ["Y", 0.6996, 0.1147, 0.5412], ["O", 0.4061, 0.8236, 0.494], ["O", 0.392, 0.6328, 0.7628], ["O", 0.1331, 0.6002, 0.7727], ["O", 0.1907, 0.0336, 0.5847], ["Hf", 0.7511, 0.5649, 0.8878], ["O", 0.6774, 0.6945, 0.8489], ["O", 0.7874, 0.1864, 0.9443], ["Hf", 0.0424, 0.7852, 0.6516], ["Y", 0.305, 0.2904, 0.685], ["O", 0.0661, 0.6474, 0.6015], ["O", 0.3558, 0.6115, 0.8714], ["O", 0.5764, 0.7757, 0.6953], ["Y", 0.2826, 0.4605, 0.7747], ["O", 0.4451, 0.3367, 0.8823], ["O", 0.402, 0.3756, 0.4845], ["O", 0.7008, 0.0263, 0.6865], ["O", 0.9129, 0.674, 0.6755], ["O", 0.3319, 0.8932, 0.7241], ["O", 0.8869, 0.8264, 0.4983], ["O", 0.9047, 0.6119, 0.8698], ["O", 0.9351, 0.0636, 0.7383], ["Hf", 0.0107, 0.6245, 0.82], ["Hf", 0.4973, 0.6904, 0.5325], ["O", 0.6757, 0.1479, 0.6076], ["O", 0.1097, 0.1326, 0.9804], ["O", 0.7728, 0.0302, 0.8089], ["O", 0.8978, 0.8667, 0.9727], ["O", 0.7213, 0.496, 0.6612], ["Hf", 0.1682, 0.8988, 0.8462], ["O", 0.0334, 0.0171, 0.5122], ["O", 0.9286, 0.355, 0.7311], ["Hf", 0.1984, 0.6492, 0.8999], ["O", 0.2614, 0.0405, 0.8659], ["O", 0.8395, 0.3832, 0.592], ["O", 0.9015, 0.8988, 0.6566], ["O", 0.1212, 0.5254, 0.8609], ["O", 0.2622, 0.8186, 0.8031], ["O", 0.1486, 0.6326, 0.6827], ["O", 0.1842, 0.1527, 0.7032], ["Hf", 0.839, 0.36, 0.786], ["O", 0.472, 0.0852, 0.8976], ["O", 0.3882, 0.3974, 0.9795], ["Y", 0.2456, 0.857, 0.5771], ["Hf", 0.7011, 0.341, 0.64], ["Y", 0.4407, 0.4961, 0.9205], ["Hf", 0.356, 0.21, 0.8598], ["Y", 0.05, 0.222, 0.7415], ["O", 0.7983, 0.3818, 0.8611], ["O", 0.6825, 0.8427, 0.6227], ["O", 1.0, 0.4482, 0.6504], ["O", 0.7932, 0.8806, 0.7455], ["O", 0.5813, 0.2812, 0.677], ["O", 0.8345, 0.0076, 0.5746], ["O", 0.2183, 0.2421, 0.8993], ["O", 0.415, 0.3891, 0.7358], ["Y", 0.7656, 0.793, 0.685], ["Hf", 0.7252, 0.7613, 0.7924], ["O", 0.5765, 0.5401, 0.5074], ["O", 0.0271, 0.5644, 0.5127], ["O", 0.5606, 0.2469, 0.9622], ["O", 0.071, 0.8356, 0.7185], ["O", 0.5033, 0.8813, 0.8661], ["Y", 0.9027, 0.0494, 0.8571], ["Hf", 0.7615, 0.0708, 0.7468], ["O", 0.0492, 0.9665, 0.8939], ["O", 0.9918, 0.1965, 0.8917], ["O", 0.077, 0.719, 0.9462], ["O", 0.2606, 0.2414, 0.5281], ["O", 0.5964, 0.4885, 0.8798], ["Hf", 0.9646, 0.9005, 0.7589], ["Hf", 0.9741, 0.2857, 0.6204], ["Y", 0.5368, 0.597, 0.7194], ["O", 0.0828, 0.7503, 0.8593], ["O", 0.9809, 0.1056, 0.6325], ["Hf", 0.0152, 0.7045, 0.5432], ["O", 0.2009, 0.8498, 0.6447], ["O", 0.4602, 0.9426, 0.6516], ["O", 0.2623, 0.0028, 0.95], ["O", 0.386, 0.5788, 0.5594], ["Hf", 0.6071, 0.3358, 0.851], ["O", 0.5874, 0.66, 0.5856], ["Hf", 0.6296, 0.1315, 0.9306], ["Y", 0.547, 0.2537, 0.7474], ["Y", 0.7539, 0.8238, 0.5594], ["O", 0.5904, 0.0675, 0.7622], ["Hf", 0.2177, 0.203, 0.5834], ["O", 0.7667, 0.6932, 0.9284], ["Hf", 0.5229, 0.7857, 0.6315], ["O", 0.0399, 0.9682, 0.8097], ["O", 0.8025, 0.9073, 0.8811], ["O", 0.4909, 0.2067, 0.8178], ["Hf", 0.471, 0.5142, 0.606], ["O", 0.8537, 0.4018, 0.4866], ["O", 0.767, 0.4553, 0.9417], ["O", 0.6855, 0.2729, 0.5105], ["O", 0.4223, 0.8049, 0.5792]]}, "definitions": "The barrier for holes is the channel's valence edge less the insulator's, and that for electrons is the insulator's conduction edge less the channel's. By our own rule, the glass's valence edge passes over one filled level for every 20 anions, which in oxides usually puts it 0.2 to 0.7 eV under the highest, and with nitrogen can put it further. Its conduction edge passes over up to as many empty levels that are spread over fewer than ten atoms.", "run_times": ["r²SCAN and HSE06 on the channel's crystal in our DFT code (8 atoms): 91 s on 16 vCPUs (AMD EPYC).", "melt, quench and vibrations of the glass with PET-MAD, 6 runs (99 atoms): 831 to 927 s each on 4 vCPUs (Intel Xeon).", "r²SCAN relaxation of the glass in our DFT code, 6 runs (99 atoms): 112 to 301 s each on 16 vCPUs (AMD EPYC, Intel Xeon).", "levels of the glass in our DFT code, once with HSE06 and twice with dielectric-dependent PBE0, 6 runs (99 atoms): 342 to 863 s each on 16 vCPUs (AMD EPYC, Intel Xeon).", "melt and quench of the insulator on the channel with PET-MAD, 10 runs (232 atoms): 831 to 1,155 s each on 16 vCPUs (Intel Xeon).", "r²SCAN relaxation of the stack in our DFT code, 10 runs (232 atoms): 315 to 903 s each on 16 vCPUs (AMD EPYC, Intel Xeon)."]}